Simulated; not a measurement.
{"formula": "ScF3", "space_group": "Pm-3m", "property": "the elastic constants, and the bulk, shear and Young's moduli, in HSE06", "method": {"name": "small strains in HSE06, starting from the crystal as relaxed in HSE06", "program": "dft", "run_in": "HSE06", "as_run": ["The DFT code strained the relaxed crystal in HSE06. Its stresses are corrected for a coarse k-mesh by runs of r²SCAN."], "in_general": "The crystal is relaxed in HSE06, with D3 dispersion if its ground state is in HSE06+D3 or has layers, chains or molecules, and strained slightly along each independent direction, in its magnetic order. Each cell's atoms are relaxed on a coarse k-mesh, and r²SCAN's change of stress on a fine one corrects for that, except in magnetic, correlated or nearly gapless insulators. The moduli are Hill's means at 0 K. The DFT code relaxes the crystal and each strained cell's atoms, and gives the stresses. Our own scripts combine them and fit the constants."}, "notes": ["The DFT code strained the relaxed crystal in HSE06. Its stresses are corrected for a coarse k-mesh by runs of r²SCAN."], "caution": "Some of these results are doubtful; see the notes after them.", "structure": {"cell": {"a": 4.033}, "sites": [["Sc", "1a", 0, 0, 0], ["F", "3d", 0.5, 0, 0]], "relaxed_in": "HSE06", "starting_structure": "a measured one from the Crystallography Open Database"}, "values": {"bulk_modulus_in_HSE06_in_GPa": 97, "shear_modulus_in_HSE06_in_GPa": 44, "Young's_modulus_in_HSE06_in_GPa": 114}, "notes_on_the_results": {"notes": ["Elastic constants in GPa (atoms relaxed under strains of about 1%): C₁₁ = 253, C₁₂ = 19.7, C₄₄ = 19.5.", "A polycrystal, by Hill's mean: bulk modulus 97.4 GPa, shear modulus 43.8 GPa, Young's modulus 114 GPa, Poisson's ratio 0.30. The crystal is so anisotropic that the mean is only a rough guide, since Reuss's and Voigt's bounds put the shear modulus between 29.2 and 58.3 GPa.", "Held at the hybrid's lattice and not its own, and with its atoms relaxed, r²SCAN gives a bulk modulus of 97.7 GPa and a shear modulus of 43.8 GPa."]}, "run_times": {"this_calculation": ["r²SCAN relaxation in a fixed cell for the elastic constants, 3 runs (4 atoms, 7×7×7 k-mesh, 1 step): 2 to 4 s each on 4 vCPUs (Intel Xeon), summing to 10 s.", "HSE06 relaxation in a fixed cell for the elastic constants, 2 runs (4 atoms, 54 k-points, 1 step): 7 to 11 s each on 16 vCPUs (Intel Xeon).", "r²SCAN single point for the elastic constants, 4 runs (4 atoms): from 1 s (54 k-points) to 3 s (7×7×7 k-mesh) on 4 vCPUs (Intel Xeon), summing to 7 s.", "Together these used 5.9 vCPU-minutes."]}}